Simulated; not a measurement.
{"step": "Ir(C2H4)2(Cp)* → Ir(cyclo[CCHCHCHCH])(C2H4)2* + H*", "covered_by": "NH*, 6 in the cell, or 3.7 a nm²", "abbreviations": {"Cp": "cyclopentadienyl, C5H5"}, "face": "Ir(111)", "about": "Part of a network of reactions for the thermal atomic layer deposition of Ir on itself. The slab was cut from the crystal at rev-vdW-DF2's lattice (a = 3.859 Å), and is 11.1 Å thick, with its lowest 67% of atoms held. In rev-vdW-DF2's tests of this slab with Cl, CO and an adatom, a finer k-mesh than the energies' moved an energy of adsorption by up to 0.02 eV (1.0%), a wider cell (where the site was the same) by 0.05 eV (2.3%), and more held layers by 0.06 eV (2.9%), where the percentages are of those energies' mean size.", "method": "Plane-wave PAW DFT in our DFT code. rev-vdW-DF2 made the structures and vibrations, from starts that learned potentials proposed, and r²SCAN+rVV10, optB88-vdW and RPBE are single points on those structures. optB88-vdW is close kin to rev-vdW-DF2, so their agreement shows little. RPBE has no dispersion, so it binds large fragments too weakly, to the slab and to each other. A star marks what is adsorbed. Energies are electronic, with no zero-point energy unless they say so. PET-MAD ran with D3 dispersion. The slab is Ir150, with its lowest 100 atoms held, in a cell of 1.61 nm² by 30 Å, with a dipole correction. Its k-mesh is 2×2 shifted for structures and 3×3 shifted for energies, which are extrapolated from a Gaussian smearing of 0.2 eV. Each energy had a search for lower electronic states. rev-vdW-DF2's also tested for a magnet, and the other methods have spin only where it found one. In a bond or a structure the slab's atoms are marked (s) and the layer's (l), and z is from the slab's highest atom under the layer alone. Atoms count as bonded within 1.22 times the sum of their covalent radii plus 0.1 Å, and hollows of different stacking aren't told apart. Wavenumbers are with the slab held still, so by the reduced mass the stretch of a bond to one of its atoms is too low, by up to about half where that atom is much the lighter. The layer is held still too, so the stretch of a heavy atom's bond to one of its light atoms can be several times too low. The layer's copies are spectators, and whatever the equation names is added to them. Every structure has that same count, which stay whole on the slab but are arranged anew, and its energy is taken against the layer alone, as its own search arranged it, which needn't be the lowest way. What is added can squeeze the spectators into the rest of a small cell, which can cost more than on a wide face at this coverage. Only a metal atom that is added, bare or in a complex, may bond to spectators, and not if one of its ligands is their like. Any other bond to one counts as another species, and so as another step. Whether such a layer would form, or last at a process's temperature, isn't tested here. Each reactant and product is at its lowest found, in a cell of its own with the whole layer. But Ir(C2H4)2(Cp)* was sought by landing the free molecule, so a lower form may lie behind a barrier. A path may pass through such a form, and the values still count from the given one.", "the_layer_alone_in_rev-vdW-DF2": {"copies_by_their_bonds": {"N to 3 Ir": 6}}, "search": "The learned potential PET-MAD began 18 scans and 40 guesses with the bonds half made, tried tops in 64 further arrangements of the spectators, and refined the lowest. DFT tried 3 of its lowest paths, and a lower one may exist. Moves between sites, of the spectators too, are taken to be faster than the step.", "known_errors": ["Against 15 barriers of small molecules on Ru, Rh, Ir and NiAl, derived from measurements (three are those of functionals that match molecular beams, one of them RPBE), the mean absolute error was 0.41 eV (46% of the mean size) in rev-vdW-DF2, 0.50 (55%) in r²SCAN+rVV10, 0.35 (39%) in optB88-vdW and 0.16 (18%) in RPBE. On average rev-vdW-DF2 put the 7 from the gas 0.56 eV (77%) too low, the 5 splittings on the surface 0.29 eV (31%) too low and the 3 recombinations 0.28 eV (22%) too high. In rev-vdW-DF2, 29 differences between them of over 0.2 eV (0.87 on average) were 58% off, and 86% had the right sign. So rev-vdW-DF2 missed our pass mark (0.2 eV and 25%, with differences under 50% off and 85% right in sign). RPBE met it. Trends between faces are barely tested. No measured case had a halogen, a precursor or a large ligand, or was on Mo or a silicide.", "In all 26 whole reactions that were checked against tabulated enthalpies (of metal halides, carbonyls and RuO₄), all four methods put the way from the gaseous precursor to the film too far uphill, by a mean 1.6 to 1.9 eV a molecule (47% to 57% of the mean size). Their spread doesn't show this error, and how it's shared among the steps is unknown.", "That check is of clean faces. Among spectators only two values were checked, water's binding among O on Ru and CO's barrier to burning among O on Rh (with 0.44 of a layer, against the measured 0.5), and the mean absolute error was 0.18 eV (20% of the mean size) in rev-vdW-DF2, 0.33 (37%) in r²SCAN+rVV10, 0.18 (21%) in optB88-vdW and 0.27 (30%) in RPBE. These are too few for a pass.", "A lower arrangement may exist. A fragment that is no step's reactant has seldom had such a start.", "Of 161 random states and tops on covered faces, a search twice as long from another seed found one lower by over 0.1 eV for 29 (18%), by 1.12 eV at most, and only a higher one for 25. It found one for 1 of the 2 that had none.", "In 14 random cases with no spin in the narrower cells, VASP's r²SCAN+rVV10 gave the saddles' heights over their two ends within 0.008 eV of this program's on average (1.0% of their mean size), and 0.04 eV at worst."], "outcome": "The top is a saddle that was converged on DFT's forces, with a negative curvature along its mode. DFT relaxations from its two sides gave the structures before and after it. Those could stop at 0.05 eV/Å, so either may be a shelf and no true minimum.", "top_above_the_reactants_eV": {"covered": {"rev-vdW-DF2": 0.36, "r²SCAN+rVV10": 0.24, "optB88-vdW": 0.47, "RPBE": 0.88, "range": "0.64 eV, 131% of their mean size (0.23 eV without RPBE)"}}, "top_above_the_free_molecule_eV": {"covered": {"rev-vdW-DF2": -0.58, "r²SCAN+rVV10": -0.9, "optB88-vdW": -0.63, "RPBE": 0.98, "range": "1.88 eV, 243% of their mean size (0.32 eV without RPBE)", "signs": "differ, but only by RPBE's"}}, "rates": {"about": "By transition-state theory, at kT/h over the highest in free energy of the top and the two sides, with no tunnelling, diffusion or count of equivalent paths. Where two fragments meet, a constant is per site, and is to be multiplied by both coverages. The adsorbate's atoms vibrate harmonically on a rigid slab, with imaginary modes and those under 50 cm⁻¹ raised to that, which understates the entropy of what is loosely bound. They leave out the layer's own vibrations and the entropy of its arrangements. The products apart have no energy here, so no rise to them is counted.", "°C": [200, 300, 400], "forward": {"rev-vdW-DF2_zero_point_change_to_the_top_eV": -0.2, "rev-vdW-DF2_prefactor_over_the_top_at_300_°C_per_s": "1.4e+12", "log10_rate_constant_per_s": {"rev-vdW-DF2": [10.4, 10.7, 11.0], "r²SCAN+rVV10": [11.6, 11.8, 11.9], "optB88-vdW": [9.2, 9.8, 10.2], "RPBE": [4.8, 6.2, 7.1], "range": [6.8, 5.6, 4.8], "range_without_RPBE": [2.4, 2.0, 1.7]}}, "from_the_gas": {"about": "Of an ideal gas that is trapped at every collision, and then either leaves or takes this step, on 15 sites a nm². It assumes a free way to where the path begins, which may be a ready hole in the layer, so the real chance may be orders of magnitude lower.", "collisions_per_site_and_s_at_10_Pa": [4600.0, 4100.0, 3800.0], "log10_chance_per_collision_if_the_way_in_is_free": {"rev-vdW-DF2": [0.0, -0.1, -0.3], "r²SCAN+rVV10": [0.0, 0.0, 0.0], "optB88-vdW": [0.0, 0.0, -0.1], "RPBE": [-14.6, -12.8, -11.6], "range": [14.6, 12.8, 11.6], "range_without_RPBE": [0.0, 0.1, 0.3]}}}, "in_rev-vdW-DF2": {"apart": {"Ir(C2H4)2(Cp)*": "it lies clear of the slab"}, "along_the_path": {"before": {"eV_against_the_top_on_the_structures_mesh": -0.06, "parting_C18–H19_Å": 1.21, "bonded": "C to 1 Ir; H to 1 Ir"}, "top": {"eV_against_the_top_on_the_structures_mesh": 0.0, "parting_C18–H19_Å": 1.49, "bonded": "C to 1 Ir; H to 1 Ir"}, "after": {"eV_against_the_top_on_the_structures_mesh": -0.29, "parting_C18–H19_Å": 2.35, "bonded": "C to 1 Ir; H to 3 Ir"}}, "at_the_top": {"bonds_to_the_slab_Å": {"C18–Ir(s)": [2.1], "H19–Ir(s)": [1.75]}, "own_bonds_Å": {"Ir1–C2": 2.13, "Ir1–C5": 2.12, "C2–C5": 1.43, "Ir1–C8": 2.12, "Ir1–C11": 2.13, "C8–C11": 1.43, "Ir1–C14": 2.3, "Ir1–C16": 2.23, "C14–C16": 1.43, "Ir1–C18": 2.28, "C16–C18": 1.45, "Ir1–C20": 2.21, "C18–C20": 1.45, "Ir1–C22": 2.28, "C14–C22": 1.42, "C20–C22": 1.44}, "bader_charge_e": -0.02, "bader_charges_e": {"Ir1": 0.58, "C2": -0.1, "C5": -0.11, "C8": -0.11, "C11": -0.1, "C14": -0.09, "C16": -0.11, "C18": -0.19, "C20": -0.12, "C22": -0.09}, "work_function_eV": {"the_layer_alone": 4.27, "with_it": 3.94}, "wavenumbers_cm-1": "692i 23 31 40 65 69 119 133 151 209 221 230 248 305 342 370 441 451 503 524 541 575 585 769 773 785 797 804 806 818 829 855 879 890 895 948 966 977 983 992 1004 1040 1093 1155 1162 1167 1171 1175 1250 1264 1337 1357 1395 1415 1420 1458 1469 2977 2998 3001 3011 3047 3060 3081 3086 3096 3102 3132 3147", "to_the_nearest_spectators_Å": ["H7–H(l) 2.55", "C18–N(l) 3.19", "H9–H(l) 3.30"], "structure_Å": "Ir1 0.00 0.00 3.86; C2 0.74 -1.66 4.96; H3 1.67 -1.44 5.50; H4 -0.02 -2.13 5.59; C5 0.80 -1.95 3.56; H6 0.07 -2.62 3.11; H7 1.76 -1.94 3.03; C8 1.97 0.73 3.59; H9 2.72 -0.06 3.55; H10 2.04 1.45 2.76; C11 1.47 1.16 4.87; H12 1.86 0.72 5.79; H13 1.14 2.20 4.98; C14 -2.25 0.02 4.36; H15 -2.69 -0.51 5.20; C16 -2.01 -0.52 3.05; H17 -2.28 -1.52 2.72; C18 -1.47 0.52 2.19; H19 -0.26 0.14 1.42; C20 -1.23 1.65 3.06; H21 -0.80 2.60 2.73; C22 -1.75 1.36 4.37; H23 -1.75 2.03 5.22; Ir(s) -1.35 0.46 0.10; H(l) 4.08 -2.66 2.25; N(l) -4.10 2.05 1.21; H(l) 5.42 1.30 2.21"}}, "notes": ["On the clean face's lowest proposed path DFT found no saddle, as it only falls towards the products, so there is no top to compare.", "Ir(C2H4)2(Cp)* is bound differently on the clean face (C to 1 Ir), so the two faces' values are of unlike states."], "doubts": ["The barrier to getting through the layer from the gas has no estimate here, and may be what limits this step."], "run_times": ["a search for a fragment's layers with the learned potential PET-MAD (200 atoms): 5,851 s on 16 vCPUs (AMD EPYC).", "anneals by molecular dynamics, and relaxations with a learned potential, and not DFT (162 atoms): 202 s on one shared H100.", "relaxations with a learned potential, and not DFT (162 atoms): 1 s on one shared H100.", "rev-vdW-DF2 relaxation of a slab in our DFT code, 5 runs (162 atoms): 160 to 295 s each on 16 vCPUs (AMD EPYC).", "a run of our DFT code that needed more memory, 4 runs (162 to 185 atoms): 337 to 478 s each on 16 vCPUs (AMD EPYC, Intel Xeon).", "rev-vdW-DF2 single point on a slab in our DFT code, with a search for lower electronic states, 4 runs (162 to 185 atoms): 727 to 1,032 s each on 32 vCPUs (AMD EPYC, Intel Xeon).", "a search for a fragment's poses with the learned potential PET-MAD (173 atoms): 1,392 s on 16 vCPUs (AMD EPYC).", "a search for a step's saddles with the learned potential PET-MAD, 2 runs (173 to 185 atoms): 2,636 to 2,793 s each on 16 vCPUs (AMD EPYC, Intel Xeon).", "a search for a fragment's poses among spectators with the learned potential PET-MAD (185 atoms): 667 s on 16 vCPUs (AMD EPYC).", "rev-vdW-DF2 search for a saddle and its ends in our DFT code, with the learned potential PET-MAD choosing the steps (185 atoms): 9,575 s on 16 vCPUs (Intel Xeon).", "r²SCAN+rVV10 single point on a slab in our DFT code, with a search for lower electronic states, 3 runs (162 to 185 atoms): 605 to 952 s each on 16 vCPUs (AMD EPYC, Intel Xeon).", "optB88-vdW single point on a slab in our DFT code, with a search for lower electronic states, 3 runs (162 to 185 atoms): 221 to 314 s each on 16 vCPUs (AMD EPYC, Intel Xeon).", "RPBE single point on a slab in our DFT code, with a search for lower electronic states, 3 runs (162 to 185 atoms): 182 to 621 s each on 16 vCPUs (AMD EPYC, Intel Xeon).", "rev-vdW-DF2 single point on a slab in our DFT code, with a search for lower electronic states, 2 runs (162 atoms): 107 to 135 s each on 16 vCPUs (AMD EPYC, Intel Xeon).", "rev-vdW-DF2 force constants of an adsorbate by finite differences in our DFT code, 4 runs (185 atoms): 2,204 to 3,504 s each on 16 vCPUs (AMD EPYC, Intel Xeon)."]}